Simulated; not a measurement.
{"formula": "Li8Bi2Po", "space_group": "Immm", "property": "refractive index and optical absorption", "method": {"name": "r²SCAN by independent particles, moved to HSE06's gap, without excitons, local fields, phonons or spin–orbit coupling", "program": "dft", "known_error": "In our test on PbTe, whose gap spin–orbit coupling nearly closes, this method falsely made it a solar cell of 28% efficiency."}, "notes": ["If p, d or f levels of Bi and Po form a band edge, spin–orbit coupling mixes them, which can brighten a weak or forbidden transition, though not one that parity forbids, and can shrink the spread between polarisations.", "The onsets share the error of HSE06's gap. In our tests on 56 compounds of Tl, Pb or Bi, HSE06 without spin–orbit coupling missed the measured gap by 0.5 eV on average, and was usually too wide.", "Coordinates of k are in the reciprocal axes of the conventional cell.", "The remaining notes are on the crystal's structure and ground state.", "Nearly all the compounds of Po from which the hull is built are copies of like elements' compounds, so a missing competing phase is likelier than usual.", "The ground state's two gaps alone don't show whether spin–orbit coupling has inverted the bands.", "Without spin–orbit coupling, the gap in r²SCAN of a compound of Pb, Bi or Po can be far wider than the real one, as it is in PbTe and Bi₂Te₃.", "With spin–orbit coupling a gap in r²SCAN is usually too narrow, unless the bands are inverted, so it needn't be nearer the real one than the gap without."], "caution": "Some of these results are doubtful; see the notes after them.", "structure": {"cell": {"a": 4.756, "b": 6.671, "c": 14.35}, "sites": [["Li", "4g", 0, 0.2813, 0], ["Li", "4i", 0, 0, 0.1816], ["Li", "8l", 0, 0.2342, 0.3417], ["Bi", "4j", 0.5, 0, 0.3238], ["Po", "2b", 0, 0.5, 0.5]], "relaxed_in": "r²SCAN", "starting_structure": "a guess, made by putting other elements into another crystal's structure, with its cell estimated from like compounds, by learned potentials and a fit to DFT's volumes"}, "values": {"refractive_index_at_long_wavelengths": 2.97, "electronic_permittivity": 8.82, "refractive_index_at_589_nm": 3.48, "refractive_index_at_589_nm_by_polarisation": {"along a": 3.5, "along b": 3.51, "along c": 3.45}, "birefringence_at_long_wavelengths": 0.111, "birefringence_at_589_nm": 0.052, "abbe_number": null, "onset_of_direct_absorption_at_1_per_μm_eV": 1.51, "onset_above_band_gap_eV": 0.39, "onset_of_direct_absorption_at_10_per_μm_eV": 2.46, "direct_absorption_at_589_nm_per_μm": 4.4, "efficiency_of_an_ideal_solar_cell_0.5_μm_thick_by_direct_absorption_percent": 22.8}, "ground_state": {"method": "r²SCAN", "program": "dft", "energy_above_hull_meV_per_atom": 17, "magnetic_order": "none"}, "notes_on_the_results": {"notes": ["Spin–orbit coupling takes much of HSE06's gap, so this spectrum, which lacks it, may be far from the real one.", "Every transition is moved up by 0.07 eV, which makes the least direct gap 1.12 eV, as in HSE06. That is also its band gap.", "The transition across r²SCAN's least direct gap, at the zone-boundary point k = (0, 0, 1), is forbidden or nearly so: its Kane energy 2|p|²/m is under 0.01 eV. The first transition at that point whose mean Kane energy is 1 eV or more lies 1.94 eV higher.", "Direct absorption that is under 1 per μm, but can still matter in a thick piece, begins at the least direct gap of 1.12 eV.", "Some polarisation reaches 1 per μm at 1.40 eV, and at 2.02 eV all of them do, a spread of 0.62 eV. By axis, it is first reached at 2.02 eV along a, 1.40 eV along b and 1.57 eV along c.", "Up to 8 eV, the mean ε₂, smoothed by 0.1 eV, has a peak of 22 at 3.7 eV.", "Light of 589 nm lies above the direct gap, so the index there is the real part of a complex one, which we haven't tested and which can change fast with the wavelength. The mean index rises by 0.4674 from 656 to 486 nm, for an Abbe number of 5.3, which doesn't count, since the crystal absorbs at or near those wavelengths.", "Sunlight (AM1.5G) offers 43.7 mA/cm² above the band gap of 1.12 eV, of which a film 500 nm thick on a mirror, with no reflection at its front, absorbs 30.2. With only the radiative loss of a perfect absorber with that gap, a film's efficiency would be 22.8%.", "Spin–orbit coupling, which is left out, narrows the least direct gap by 0.51 eV, and may move the onsets by as much. The absorption at 589 nm could then be much stronger. A solar cell's efficiency could be far from this one.", "Spin–orbit coupling may invert these bands, which would make this spectrum's edge false."]}, "run_times": {"this_property": ["HSE06 single point (11 atoms, 72 k-points): 31 s on 16 vCPUs (Intel Xeon).", "r²SCAN single point with independent-particle optics, 2 runs (11 atoms, 72 k-points): 16 s (1 k-point for the optics, 17 empty bands) and 2.4 min (44 empty bands, k·p interpolation between the k-points) on 4 vCPUs (Intel Xeon).", "Together these used 19 vCPU-minutes."]}}